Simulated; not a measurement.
{"title": "A matched pair for the selective deposition of Mo: MoO₂Cl₂, with Si(nPr)(OMe)₃ as the inhibitor, on oxidised Mo and on HfO₂", "precursor": "MoO₂Cl₂ [dichlorodioxomolybdenum]", "inhibitor": "Si(nPr)(OMe)₃ [trimethoxy(propyl)silane]", "co-reactant": "H₂ [hydrogen]", "series": ["Selective deposition: MoO₂Cl₂ [dichlorodioxomolybdenum], after Si(nPr)(OMe)₃ [trimethoxy(propyl)silane], on two surfaces. The first is each member in turn, and the second is amorphous HfO₂ with 6.7 OH per nm²", "Selective deposition: MoO₂Cl₂ [dichlorodioxomolybdenum], after each inhibitor, on two surfaces. The first is amorphous MoO₃ with 4.1 OH per nm² (a model of molybdenum's native oxide), and the second is amorphous HfO₂ with 6.7 OH per nm²"], "method": "Plane-wave PAW DFT, on periodic slabs. Learned potentials quenched any glass and proposed the poses and paths, and r²SCAN+rVV10 refined the lowest, so it gives the structures, bond lengths and charges. The other functionals' energies are single points on those structures, with hybrids only where the slab has a gap. A lower pose or path may exist, and only a few sorts of first reaction were searched. On a layer those were up to three sorts at what is left of the surface, and one attack on the inhibitor.", "known_errors": "Such calculations failed our test of whether they predict a measured selectivity. A kinetic rule, which we fixed beforehand, turned their energies into a call of growth on one surface, on the other, or with no selectivity. It was right for 22 of 50 published cases (44%), where always saying “no selectivity” is right for 25. Of the 25 selective cases it got 6 and had 3 backwards, and it called 9 of the other 25 selective. Where all the functionals agreed it was right for 19 of 38. On 24 further cases it got 11, as does that same guess. This tests the slabs, the energies and that rule together, and says nothing of any one energy's accuracy. The simpler comparisons of rates that are given here weren't tested themselves, and neither they nor the methods' agreement should be read as a forecast of whether or where a film grows. Each surface is one small, ideal patch, which is taken to stay as it is. A rate is that of the most reactive site that was found, however scarce, so a face with few such sites can seem as reactive as one with many. Steps, grain boundaries, dirt, later reactions, the precursor's decomposition in the gas and the growth of nuclei are left out, so a ratio of first steps' rates isn't a film's selectivity. This method's transition states missed our check against measurements: r²SCAN+rVV10 put 18 of 19, mostly of small molecules on silicon and metals, lower against the gas than experiments do, and was off by 0.38 eV on average (76% of their mean size, or 3.7 decades in a rate at 250 °C), and rev-vdW-DF2 by 0.30 eV (59%). A second check judged r²SCAN+rVV10's mean errors by pass marks that we fixed beforehand. Its measurements are mostly of small molecules, and its desorptions mostly of weakly bound ones, near 200 K. The 55 free-energy barriers to desorption from metals were 22% off, mostly too high, which passes, but is no better than guessing one value for all (rev-vdW-DF2 was 30% off, mostly too low, and misses). Without Au and Ag r²SCAN+rVV10's error is 32%, which would miss. The 31 on bare oxides and graphite were 18% off, which passes (rev-vdW-DF2 was 29% off, and misses). The 20 prefactors of desorption were 1.5 decades off, mostly too high, which only just passes, but is no better than guessing one value for all. The 16 free-energy barriers to a first reaction on metals were 26% off, mostly too low, which misses (rev-vdW-DF2 was 26% off, mostly too low, and misses). The 14 free-energy barriers to a layer's decomposition on metals were 51% off, mostly too high, which misses, and is no better than guessing one value for all (rev-vdW-DF2 was 50% off, and misses). The worst was four times too high, in a perfect layer that left its fragments no free site, and 3 more layers gave no value. The 10 chances that a precursor reacts at a collision were 4.2 decades off, too high in 8, which misses, and is no better than guessing one value for all (rev-vdW-DF2 was 4.0 decades off, too high in 8, and misses). About half of those references are our estimates from the dose that saturates a face, whereas the calculation is for its best site. The 12 chances that H₂ or CH₄ reacts at a collision with a metal were 1.6 decades off, too high in 12, which passes (rev-vdW-DF2 was 1.0 decades off, too high in 10, and passes). The 43 full layers' densities were 27% off, which misses. On metals the outcome was right for 42 of 43 molecules that react on heating, and 18 of 27 that leave whole, which misses. Another 5 of its slowest cases hadn't ended. No rate was checked for a precursor of Mo, Ru or Hf, on a native oxide, or for any precursor on a layer.", "definitions": "Energies are electronic ones, in eV, with no zero-point term. A binding energy, a top and a reaction energy count from the surface and the molecule apart, and are negative where they lie lower. A reaction's top is its highest saddle, or what stands in for one, and its products may lie higher still. Its barrier is that top above the whole molecule's bound state, as it's given. No barrier was searched between that state and the gas or a path's start, so the desorption barrier is taken as the binding's size. A reaction's values are those of the site where its path was followed, and its product may lie lower at another. A table of the fastest reaction's rates takes each method's own fastest at each temperature. But on a layer each reaction's way in from the gas was followed too, and gives the top where it's the harder step. A layer's loss counts from the intact layer, with any co-reactant apart. It's that of one of the better-held molecules, so a weaker one may go sooner, and the last ones later. A method that has no value for it is given r²SCAN+rVV10's in the fates. Those and the uptakes are a freshly dosed layer's, before any co-reactant. A star marks what is bound to the surface, and ·H a molecule or ligand that has taken up a hydrogen.", "rates": {"about": "Rates are by transition-state theory, from each named method's energies on r²SCAN+rVV10's structures, with a value for each temperature. The spread is the range of the methods' logarithms. rev-vdW-DF2 and optB88-vdW are close kin, so their agreement shows little. Gases are ideal, with their translation, rigid rotation, symmetry number and spin. Calculated vibrations are r²SCAN+rVV10's harmonic ones, of the whole molecule and of the surface's light atoms that it engages. A small imaginary one counts as real, and any under 50 cm⁻¹ is raised to that. Vibrations from the clean face are r²SCAN+rVV10's harmonic ones for the same sort of state without the inhibitor, so they leave out any entropy that crowding takes. Estimated vibrations come from a rule of ours, which turns a gas's rigid motions into soft vibrations and is fitted to calculated ones, so their prefactors are only typical ones. On 919 calculated states, most of them outside that fit, it misses the free energy's thermal part by 12% on average (about 13-fold in a rate at 280 °C), and by far more with bulky ligands, so it's shifted to match a like calculated state where there is one. Every site is taken to cover 0.2 nm², to match the calculated one, to ignore its neighbours and to trap each molecule that strikes it while it's empty. Desorption follows from that by detailed balance. “At once” marks a constant over kT/h, about 10¹³ s⁻¹, where this theory fails and no spread is given. A reaction's rate is how fast an unreacted site is converted for good, if that were its only reaction. A product can fall back until its by-product leaves, or until a further step uses it up, which is assumed to take a second. Only the time that a site spends unreacted is counted, so a rate can exceed that step's. A layer's group that leaves as a molecule counts as lost only once it's in the gas. The rate includes the wait for a molecule, so it can't exceed the collisions, and methods that all reach that limit may still differ on the barrier. Tunnelling, other conformers and a weakly bound molecule's free gliding are left out, so the spread isn't the whole error. These are single steps on an ideal face, and not rates of growth.", "celsius": [250, 400, 550], "pressures_Pa": {"inhibitor": 100, "co-reactant": 100}}, "surfaces": {"oxidised Mo": {"is": "amorphous MoO₃ with 4.1 OH per nm² (a model of molybdenum's native oxide)", "note": "This is one patch of 1.5 nm² of one glass, whose sites differ from each other and from other patches'. It has a hollow about 5 Å deep. All of its Mo is Mo(VI), where a real native oxide has lower oxides and the metal beneath it, which can take or give electrons.", "slab's_band_edges_from_the_vacuum_eV": {"r²SCAN+rVV10": {"highest_filled": -8.36, "lowest_empty": -6.07}, "HSE06-D3(BJ)": {"highest_filled": -9.15, "lowest_empty": -5.84}}}, "HfO₂": {"is": "amorphous HfO₂ with 6.7 OH per nm²", "note": "This is one patch of 1.2 nm² of one glass, whose sites differ from each other and from other patches'.", "slab's_band_edges_from_the_vacuum_eV": {"r²SCAN+rVV10": {"highest_filled": -5.69, "lowest_empty": -1.4}, "HSE06-D3(BJ)": {"highest_filled": -6.39, "lowest_empty": -1.07}}}}, "precursor_on_the_clean_surfaces": {"oxidised Mo": {"cell": "1.46 nm², 105 atoms before the gas, 1×1 k-points and 540 eV", "doubts": ["Some of these results are doubtful; see the notes after them."], "whole_molecule": {"held_by": "1 bond between its Mo and the face's O and 2 hydrogen bonds between its O and the face's H", "shortest_distances_Å": {"its Mo to the face's O": 2.22, "its O to the face's H": 1.77}, "its_most_stretched_bond": "Mo–O, by 4%", "bader_charge_of_the_bound_molecule_e": -0.01, "binding_energy_eV": {"r²SCAN+rVV10": -0.94, "rev-vdW-DF2": -0.75, "optB88-vdW": -0.94, "HSE06-D3(BJ)": -0.81, "ωB97M-V": -0.69, "spread": "0.25 eV (27%)"}, "vibrations": "calculated", "desorption": {"log10_prefactor_per_second_at_400_C": 17.4, "log10_rate_constant_per_second": {"r²SCAN+rVV10": [9.6, 11.3, 12.4], "rev-vdW-DF2": [11.4, 12.7, "at once"], "optB88-vdW": [9.5, 11.3, 12.4], "HSE06-D3(BJ)": [10.8, 12.3, 13.2], "ωB97M-V": [12.0, "at once", "at once"], "spread": [null, null]}}}, "fastest_reaction_by_r²SCAN+rVV10_at_400_C": {"equation": "O–H* + MoO₂Cl₂ → O–MoO₂Cl* + HCl", "doubts": ["Some of these results are doubtful; see the notes after them."], "sort": "exchange of its Cl with the face's O–H", "lengths_at_its_top_Å": {"O–H, parting": 1.4, "H–Cl, forming": 1.43, "Mo–O, forming": 1.93}, "reaction_energy_with_the_by_product_in_the_gas_eV": {"r²SCAN+rVV10": 0.02, "rev-vdW-DF2": 0.11, "optB88-vdW": -0.05, "ωB97M-V": -0.05}, "vibrations": "calculated and estimated", "log10_prefactor_per_second_at_400_C": 13.3, "notes_on_the_results": {"doubts": ["A constrained structure stands in for its transition state, so its rate is rough."]}}, "other_reactions": [{"equation": "MoO₂Cl₂ → MoO₂Cl* + Cl*", "doubts": ["Its top is the highest structure on the lowest way through all that DFT's search calculated, and may be no true saddle."], "r²SCAN+rVV10": {"reaction_energy_eV": -0.61}, "notes_on_the_results": {"doubts": ["At 400 °C its product mostly falls back."]}}, {"equation": "O–H* + MoO₂Cl₂ → O–MoOCl₂(OH)*", "no_result": "DFT followed it, but its top, its product or its rate was unsound, so its values are left out. As calculated it wasn't clearly faster than those that are given, though it might be."}], "notes_on_the_results": {"doubts": ["D3's coefficients for Mo switch near these structures, by a step of about 0.18 eV for each such atom, so HSE06-D3(BJ)'s values are less sure."]}}, "HfO₂": {"doubts": ["Some of these results are doubtful; see the notes after them."], "whole_molecule": {"held_by": "2 bonds between its Mo and the face's O, 1 bond between its O and the face's Hf, 1 hydrogen bond between its Cl and the face's H and 1 hydrogen bond between its O and the face's H", "shortest_distances_Å": {"its Mo to the face's O": 2.07, "its O to the face's Hf": 2.21, "its Cl to the face's H": 2.14}, "its_most_stretched_bond": "Mo–Cl, by 9%", "bader_charge_of_the_bound_molecule_e": -0.22, "binding_energy_eV": {"r²SCAN+rVV10": -1.92, "optB88-vdW": -1.7, "HSE06-D3(BJ)": -1.88, "ωB97M-V": -1.86}, "vibrations": "calculated", "desorption": {"log10_prefactor_per_second_at_400_C": 18.1, "log10_rate_constant_per_second": {"r²SCAN+rVV10": [0.8, 4.7, 7.1], "rev-vdW-DF2": [4.8, 7.8, 9.7], "optB88-vdW": [3.0, 6.4, 8.5], "HSE06-D3(BJ)": [1.3, 5.0, 7.4], "ωB97M-V": [1.4, 7.5]}}}, "fastest_reaction_by_r²SCAN+rVV10_at_400_C": {"equation": "O–H* + MoO₂Cl₂ → O–MoO₂Cl* + HCl", "doubts": ["Some of these results are doubtful; see the notes after them."], "sort": "exchange of its Cl with the face's O–H", "lengths_at_its_top_Å": {"O–H, parting": 1.37, "H–Cl, forming": 1.44, "Mo–O, forming": 1.89}, "reaction_energy_with_the_by_product_in_the_gas_eV": {"r²SCAN+rVV10": -1.02, "rev-vdW-DF2": -0.77, "optB88-vdW": -0.89, "HSE06-D3(BJ)": -1.1, "ωB97M-V": -1.01, "spread": "0.33 eV (32%)"}, "the_same_with_the_product_settled_to_a_lower_form_which_the_rates_do_not_use_eV": {"r²SCAN+rVV10": -1.22, "rev-vdW-DF2": -0.93, "optB88-vdW": -1.05, "HSE06-D3(BJ)": -1.31, "ωB97M-V": -1.21, "spread": "0.38 eV (31%)"}, "desorption_barrier_of_the_by_product_eV": {"r²SCAN+rVV10": 0.36, "rev-vdW-DF2": 0.33, "optB88-vdW": 0.36, "HSE06-D3(BJ)": 0.38, "ωB97M-V": 0.28, "spread": "0.10 eV (28%)"}, "vibrations": "calculated", "log10_prefactor_per_second_at_400_C": 12.4, "notes_on_the_results": {"doubts": ["An approximate top stands in for its transition state, so its rate is rough.", "Its top is a saddle that a separate search of ours found, and wasn't converged again here."]}}, "other_reactions": [{"equation": "MoO₂Cl₂ → MoO₂Cl* + Cl*", "doubts": ["Some of these results are doubtful; see the notes after them."], "r²SCAN+rVV10": {"reaction_energy_eV": -1.87}, "notes_on_the_results": {"doubts": ["At 400 °C its product mostly falls back.", "One of its bonds parts where no saddle was located, so its saddle is that of another stage.", "Its saddle is very loose, or another motion's."]}}, {"equation": "O–H* + MoO₂Cl₂ → O–MoOCl₂(OH)*", "doubts": ["Some of these results are doubtful; see the notes after them."], "r²SCAN+rVV10": {"reaction_energy_eV": -1.96}, "notes_on_the_results": {"doubts": ["At 400 °C its product mostly falls back.", "Its reaction energy is that of a lower form of the product, to which no way was calculated."]}}], "notes_on_the_results": {"doubts": ["D3's coefficients for Mo switch near these structures, by a step of about 0.09 eV for each such atom, so HSE06-D3(BJ)'s values are less sure."]}}}, "inhibitor_on_the_clean_surfaces": {"oxidised Mo": {"cell": "1.46 nm², 105 atoms before the gas, 1×1 k-points and 540 eV", "doubts": ["Some of these results are doubtful; see the notes after them."], "whole_molecule": {"held_by": "1 hydrogen bond between its O and the face's H", "shortest_distances_Å": {"its O to the face's H": 1.52}, "bader_charge_of_the_bound_molecule_e": 0.09, "binding_energy_eV": {"r²SCAN+rVV10": -1.1, "rev-vdW-DF2": -0.98, "optB88-vdW": -1.21, "HSE06-D3(BJ)": -1.09, "ωB97M-V": -1.04, "spread": "0.23 eV (21%)"}, "vibrations": "calculated", "desorption": {"log10_prefactor_per_second_at_400_C": 19.5, "log10_rate_constant_per_second": {"r²SCAN+rVV10": [12.1, "at once"], "rev-vdW-DF2": [11.1, 13.0, "at once"], "optB88-vdW": [8.9, 11.3, 12.7], "HSE06-D3(BJ)": [10.1, 12.2, "at once"], "ωB97M-V": [10.5, 12.6, "at once"]}}}, "fastest_reaction_by_r²SCAN+rVV10_at_400_C": {"equation": "O–H* + Si(nPr)(OMe)₃ → O–Si(nPr)(OMe)₂* + MeOH", "doubts": ["Some of these results are doubtful; see the notes after them."], "sort": "exchange of its OMe with the face's O–H", "lengths_at_its_top_Å": {"O–H, parting": 2.19, "Si–O, parting": 2.04, "H–O, forming": 0.97, "Si–O, forming": 1.83}, "reaction_energy_with_the_by_product_in_the_gas_eV": {"r²SCAN+rVV10": -0.41, "rev-vdW-DF2": -0.33, "optB88-vdW": -0.56, "HSE06-D3(BJ)": -0.59, "spread": "0.26 eV (63%)"}, "desorption_barrier_of_the_by_product_eV": {"r²SCAN+rVV10": 0.43, "rev-vdW-DF2": 0.33, "optB88-vdW": 0.46, "HSE06-D3(BJ)": 0.3, "spread": "0.16 eV (37%)"}, "vibrations": "calculated", "log10_prefactor_per_second_at_400_C": 11.9, "notes_on_the_results": {"doubts": ["Another proposed path, which might be lower, came to nothing in DFT."]}}, "other_reactions": [{"equation": "Si(nPr)(OMe)₃ → Si(nPr)(OMe)₂* + OMe*", "doubts": ["Some of these results are doubtful; see the notes after them."], "r²SCAN+rVV10": {"reaction_energy_eV": -1.4}, "notes_on_the_results": {"doubts": ["Its top is a constrained structure, and no saddle.", "At 400 °C its product mostly falls back."]}}], "notes_on_the_results": {"doubts": ["D3's coefficients for Mo switch near these structures, by a step of about 0.18 eV for each such atom, so HSE06-D3(BJ)'s values are less sure."]}}, "HfO₂": {"whole_molecule": {"held_by": "1 bond between its O and the face's Hf and 1 hydrogen bond between its O and the face's H", "shortest_distances_Å": {"its O to the face's Hf": 2.37, "its O to the face's H": 1.99}, "bader_charge_of_the_bound_molecule_e": 0.01, "binding_energy_eV": {"r²SCAN+rVV10": -1.54, "optB88-vdW": -1.58, "HSE06-D3(BJ)": -1.63, "ωB97M-V": -1.67}, "vibrations": "calculated", "desorption": {"log10_prefactor_per_second_at_400_C": 20.4, "log10_rate_constant_per_second": {"r²SCAN+rVV10": [7.0, 11.9], "rev-vdW-DF2": [10.3, 12.6, "at once"], "optB88-vdW": [6.7, 9.8, 11.7], "HSE06-D3(BJ)": [6.2, 9.4, 11.4], "ωB97M-V": [9.1, 11.1]}}}, "fastest_reaction_by_r²SCAN+rVV10_at_400_C": {"equation": "O–H* + Si(nPr)(OMe)₃ → O–Si(nPr)(OMe)₂* + MeOH", "sort": "exchange of its OMe with the face's O–H", "lengths_at_its_top_Å": {"O–H, parting": 1.24, "Si–O, parting": 1.88, "H–O, forming": 1.19, "Si–O, forming": 1.64}, "reaction_energy_with_the_by_product_in_the_gas_eV": {"r²SCAN+rVV10": -0.8, "rev-vdW-DF2": -0.69, "optB88-vdW": -0.84, "HSE06-D3(BJ)": -0.94, "ωB97M-V": -0.83, "spread": "0.25 eV (31%)"}, "the_same_with_the_product_settled_to_a_lower_form_which_the_rates_do_not_use_eV": {"r²SCAN+rVV10": -1.09, "rev-vdW-DF2": -0.87, "optB88-vdW": -1.13, "HSE06-D3(BJ)": -1.22}, "desorption_barrier_of_the_by_product_eV": {"r²SCAN+rVV10": 1.14, "rev-vdW-DF2": 1.02, "optB88-vdW": 1.12, "HSE06-D3(BJ)": 1.05, "ωB97M-V": 1.12, "spread": "0.12 eV (11%)"}, "vibrations": "calculated", "log10_prefactor_per_second_at_400_C": 10.8}, "other_reactions": [{"equation": "Si(nPr)(OMe)₃ → Si(nPr)(OMe)₂* + OMe*, with further changes of bonds", "r²SCAN+rVV10": {"reaction_energy_eV": -1.93}, "notes_on_the_results": {"doubts": ["At 400 °C its product mostly falls back.", "Bonds other than its own changed too, and the energies include that.", "A path with a saddle 0.19 eV lower was passed over, for its poorer product or its other stages."]}}]}}, "inhibitor_layers": {"oxidised Mo": {"form": "a layer of SiC₅H₁₃O₂ and CH₃O from Si(nPr)(OMe)₃, held by Si–O bonds (Si(nPr)(OMe)₃ → SiC₅H₁₃O₂* + CH₃O*)", "doubts": ["Some of these results are doubtful; see the notes after them."], "molecules_in_the_cell": 2, "molecules_per_nm2": 1.4, "height_Å": 3.7, "bonds_to_the_face_of_its_largest_fragment": {"Si–O": {"for_each_molecule": 1.0, "mean_Å": 1.67}}, "share_of_the_face_hidden_from_above": 0.75, "widest_opening_with_one_missing_Å": 7.3, "face's_protons_left_in_the_cell": {"O–H": 6}, "energy_of_adding_the_first_eV": {"r²SCAN+rVV10": -1.06, "rev-vdW-DF2": -0.92, "optB88-vdW": -1.27, "HSE06-D3(BJ)": -1.04}, "notes_on_the_results": {"doubts": ["The relaxation of the cell with 2 molecules stopped with a force of 0.11 eV/Å.", "D3's coefficients for Mo switch near these structures, by a step of about 0.17 eV for each such atom, so HSE06-D3(BJ)'s values are less sure."]}}, "HfO₂": {"form": "a layer of SiC₅H₁₃O₂ from Si(nPr)(OMe)₃, held by Si–O bonds, in place of some of the face's H (Si(nPr)(OMe)₃ + H* → SiC₅H₁₃O₂* + CH₄O)", "molecules_in_the_cell": 3, "bonds_to_the_face": {"Si–O": {"for_each_molecule": 1.0, "mean_Å": 1.61}, "O–Hf": {"for_each_molecule": 0.7, "mean_Å": 2.52}}, "hydrogen_bonds": {"the face's O–H to its O": {"for_each_molecule": 0.7, "mean_Å": 1.82}}, "widest_opening_from_above_Å": 1.4, "widest_opening_with_one_missing_Å": 4.1, "face's_protons_left_in_the_cell": {"O–H": 5}, "energy_of_adding_the_first_eV": {"r²SCAN+rVV10": -1.0, "rev-vdW-DF2": -0.85, "optB88-vdW": -1.1, "HSE06-D3(BJ)": -1.19, "ωB97M-V": -1.07, "spread": "0.34 eV (34%)"}, "loss_by_heat": {"equation": "C₅H₁₃O₃Si* + H* → C₅H₁₄O₃Si", "doubts": ["Some of these results are doubtful; see the notes after them."], "reaction_energy_with_the_by_product_in_the_gas_eV": {"r²SCAN+rVV10": 2.25, "rev-vdW-DF2": 1.91, "HSE06-D3(BJ)": 2.2, "ωB97M-V": 2.36}, "vibrations": "calculated", "log10_rate_per_molecule_per_second": {"r²SCAN+rVV10": [1.1, 5.6, 7.6], "rev-vdW-DF2": [4.3, 7.2, 8.5], "optB88-vdW": [0.5, 5.3, 7.9], "HSE06-D3(BJ)": [1.6, 5.9, 7.8], "ωB97M-V": [0.0, 4.7, 6.8], "spread": [4.3, 1.7]}, "notes_on_the_results": {"doubts": ["A stretch of its way has no located saddle, and a higher one may lie there.", "The layer is crowded, in that its weakest molecule gains 0.5 eV less than a lone one in r²SCAN+rVV10. Any one molecule's loss can relieve that, so a fast loss may only thin the layer."]}}, "loss_by_H₂": {"equation": "C₅H₁₃O₃Si* + H₂ → C₅H₁₄O₃Si + H*", "doubts": ["Its top is the highest structure on the lowest way through all that DFT's search calculated, and may be no true saddle.", "Some of these results are doubtful; see the notes after them."], "reaction_energy_with_the_by_product_in_the_gas_eV": {"r²SCAN+rVV10": 2.75, "rev-vdW-DF2": 2.48, "HSE06-D3(BJ)": 2.59, "ωB97M-V": 2.76}, "vibrations": "calculated and estimated", "log10_rate_per_molecule_per_second": {"r²SCAN+rVV10": [-14.3, -8.8, -6.2], "rev-vdW-DF2": [-12.3, -8.6, -6.3], "optB88-vdW": [-15.7, -9.7, -6.7], "HSE06-D3(BJ)": [-12.8, -8.1, -5.9], "ωB97M-V": [-14.5, -9.4, -6.9], "spread": [3.4, 1.6, 1.0]}, "notes_on_the_results": {"doubts": ["An approximate top stands in for its transition state, so its rate is rough.", "Its top has no imaginary vibration among the atoms that were moved, so it's very flat, or needs more of the face to move.", "The layer is crowded, in that its weakest molecule gains 0.5 eV less than a lone one in r²SCAN+rVV10. Any one molecule's loss can relieve that, so a fast loss may only thin the layer."]}}}}, "precursor_on_a_full_layer": {"oxidised Mo": "It wasn't calculated, since this layer isn't shown to stay at any of these temperatures, by any of the methods.", "HfO₂": {"note": "These take the layer as given, though r²SCAN+rVV10 doesn't show it to stay at 250 or 400 or 550 °C.", "doubts": ["Some of these results are doubtful; see the notes after them."], "not_searched": ["The clean face's reaction O–H* + MoO₂Cl₂ → O–MoOCl₂(OH)* wasn't searched here."], "whole_molecule": {"held_by": "no bond or hydrogen bond, going by distances", "shortest_distances_Å": {"its Mo to an inhibitor's H": 2.92}, "height_of_its_Mo_above_the_undisturbed_layer's_highest_heavy_atom_Å": 0.9, "bader_charge_of_the_bound_molecule_e": -0.02, "binding_energy_eV": {"r²SCAN+rVV10": -0.39, "rev-vdW-DF2": -0.34, "optB88-vdW": -0.52, "HSE06-D3(BJ)": -0.49, "spread": "0.18 eV (46%)"}, "vibrations": "estimated", "desorption": {"log10_rate_constant_per_second": {"r²SCAN+rVV10": ["at once", "at once", "at once"], "rev-vdW-DF2": ["at once", "at once", "at once"], "optB88-vdW": [12.8, "at once", "at once"], "HSE06-D3(BJ)": ["at once", "at once", "at once"]}}}, "other_reactions": [{"equation": "O–[C₅H₁₃O₂Si]* + MoO₂Cl₂ → O–MoOCl₂(O[C₅H₁₃O₂Si])*, where the inhibitor's group is in square brackets", "doubts": ["Some of these results are doubtful; see the notes after them."], "notes_on_the_results": {"doubts": ["At 400 °C its product mostly falls back.", "Its saddle wasn't followed down to the reactants and the products.", "Other bonds changed too, or an inhibitor was pushed up, and the energies include that."]}}], "notes_on_the_results": {"doubts": ["D3's coefficients for Mo switch near these structures, by a step of about 0.14 eV for each such atom, so HSE06-D3(BJ)'s values are less sure."]}}}, "precursor_on_a_layer_with_one_molecule_missing": {"oxidised Mo": "It wasn't calculated, since this layer isn't shown to stay at any of these temperatures, by any of the methods.", "HfO₂": {"note": "These take the layer as given, though r²SCAN+rVV10 doesn't show it to stay at 250 or 400 or 550 °C.", "doubts": ["Some of these results are doubtful; see the notes after them."], "not_searched": ["The clean face's reaction O–H* + MoO₂Cl₂ → O–MoOCl₂(OH)* wasn't searched here."], "whole_molecule": {"held_by": "bonding of its Mo to the face's O, bonding of its O to the face's Hf and hydrogen bonding of its Cl to the face's H", "shortest_distances_Å": {"its Cl to the face's H": 2.51, "its O to the face's Hf": 2.29, "its Mo to the face's O": 2.01}, "bader_charge_of_the_bound_molecule_e": -0.24, "binding_energy_eV": {"r²SCAN+rVV10": -1.52, "rev-vdW-DF2": -1.27, "optB88-vdW": -1.56, "HSE06-D3(BJ)": -1.64, "ωB97M-V": -1.52, "spread": "0.37 eV (24%)"}, "vibrations": "estimated", "desorption": {"log10_prefactor_per_second_at_400_C": 17.2, "log10_rate_constant_per_second": {"r²SCAN+rVV10": [5.8, 7.9], "rev-vdW-DF2": [5.0, 7.7, 9.4], "optB88-vdW": [2.1, 5.5, 7.6], "HSE06-D3(BJ)": [1.3, 4.9, 7.1], "ωB97M-V": [5.8, 7.9]}}}, "other_reactions": [{"equation": "O–[C₅H₁₃O₂Si]* + MoO₂Cl₂ → O–MoO₂Cl* + [C₅H₁₃O₂Si]Cl*, where the inhibitor's group is in square brackets", "doubts": ["Some of these results are doubtful; see the notes after them."], "notes_on_the_results": {"doubts": ["At 400 °C its product mostly falls back.", "Other bonds changed too, or an inhibitor was pushed up, and the energies include that."]}}], "notes_on_the_results": {"doubts": ["Other bonds changed too, or an inhibitor was pushed up, and the energies include that.", "D3's coefficients for Mo switch near these structures, by a step of about 0.13 eV for each such atom, so HSE06-D3(BJ)'s values are less sure."]}}}}